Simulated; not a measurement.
{"material": "Hf0.5Zr0.5O2 with Ti on 6.25% of the cation sites, as a (111) film at +1% biaxial strain", "wanted": "its permittivity, stiffness and piezoelectric constants", "series": ["Hf0.5Zr0.5O2 with 2 X on cation sites, in a cell of 32 formula units, as a (111) film at +1% strain: the element X changes", "Hf0.5Zr0.5O2 with 2 Ti on cation sites, in a cell of 32 formula units, as a (111) film: the strain changes", "Fluorite oxides with 2 Ti on cation sites, in a cell of 32 formula units, as a (111) film at +1% strain: the host changes"], "method": "Plane-wave PAW DFT in our DFT code, at 0 K, in a neutral periodic cell of 32 formula units, Hf15Zr15Ti2O64, with a smooth cutoff centred at 570 eV (510 in HSE06). Structures were searched with the learned potential PET-MAD, and relaxed on the forces of r²SCAN+rVV10. The cations are in one fixed quasi-random arrangement. The search for the tetragonal phase leans against forms in which Hf and Zr lose their eighth bond, so such a form can lie lower. The film is a bulk cell with no surfaces, whose plane is held at this strain from the same composition's stress-free polar phase (positive is tensile). It can stretch and shear out of that plane. The other phases are clamped to that plane, each in the lowest of the orientations that fit it best. One that wasn't found may last in an orientation that fits less well. Values in r²SCAN, PBEsol and LDA are each relaxed again in that functional, on its own lattice. Gaps are between the last filled and the first empty level on four k-points that include Γ, after a search for lower electronic states, and HSE06's are on the r²SCAN+rVV10 structures. Optical permittivities and Born charges are by perturbation theory, on k-points that our DFT code refines. The ions' harmonic response, the stiffness and the Berry phases are by finite differences on the k-point (¼, ¼, ¼).", "definitions": "Permittivities are relative and at fixed strain, stiffnesses are at fixed field, and piezoelectric constants are the proper ones. All are those of one domain, with no part from moving walls, hopping defects or a change of phase. Axes 1, 2 and 3 are x, y and z, which lie along or near each cell's a, b and c. In the polar phase a is the long axis, and c points along the polarisation as counted from the fluorite structure. The tetragonal phase has a cell like the fluorite's, and its fourfold axis is that of its largest shift, which is usually a. d33f is along the normal of the film, with the plane across it clamped. A mean is a third of the trace. Stiffnesses are the slopes of the stress in the strained state, and C13 is that of σ3. The effective polar frequency is that at which one vibration with all the Born charges' strength would give the ions' part of the permittivity. The shifts are means along axis 3, for a field or a strain along it, and linearity is tested only there. Coordinations are Hoppe's effective ones.", "known_errors": ["Mean errors of r²SCAN+rVV10 against measurements at room temperature, with marks that were set beforehand: monoclinic and polar fluorites' static permittivity, 17% on 4 values (mark 25%); bulk yttria-stabilised zirconia's static permittivity, 21% on 4 values (mark 20%) and 44% on 1 change with doping, which misses; doped tetragonal and cubic films' static permittivity, 41% on 6 values (mark 25%), which misses; yttria-stabilised zirconia's optical permittivity, 9% on 1 value (mark 10%).", "For HfO2 and its alloys alone, the sizes were off by these amounts: static permittivity −31 to +145% (8 values).", "For ZrO2 and its alloys alone, the sizes were off by these amounts: static permittivity −11 to +27% (6 values); optical permittivity +9% (1 value).", "Laboratories differ by up to about half on these permittivities. Stiffnesses, piezoelectric constants, strained films and uncompensated vacancies weren't checked against measurements.", "Against denser k-meshes, in one or two doped cells, the semilocal permittivities, stiffnesses and e33 moved by 0.2% at most, and the shears' e by under 2%, but the one k-point splits tetragonal HfO2's two equal principal values by up to 6%.", "In 16 polar cells VASP, along our DFT code's patterns of shifts, differed on average by 2.9% in the ions' part of ε33, 3.7% in e33 and 0.6% in C33.", "In 3 doped hafnias, the standard deviation between two or three quasi-random arrangements was 0 to 2% in the monoclinic phase's mean static permittivity, 1 to 5% in the polar one's, 18 to 39% in the tetragonal one's and 7 to 43% in e33.", "In 5 doped zirconias, the standard deviation between two or three quasi-random arrangements was 0 to 1% in the monoclinic phase's mean static permittivity, 1 to 10% in the polar one's, 2 to 7% in the tetragonal one's and 3 to 32% in e33."], "doubts": ["Some of these results are doubtful; see the notes after them."], "phases": {"polar orthorhombic (Pca2₁)": {"mean_static_permittivity": {"r²SCAN+rVV10": 26.5, "r²SCAN": 27.1, "PBEsol": 28.2, "LDA": 26.1}, "static_permittivity_normal_to_the_film": {"r²SCAN+rVV10": 25.3, "r²SCAN": 26.4, "PBEsol": 26.7, "LDA": 24.8}, "static_permittivity_11_22_33": {"r²SCAN+rVV10": [22.2, 28.7, 28.6], "r²SCAN": [22.4, 29.5, 29.5], "PBEsol": [23.9, 31.1, 29.6], "LDA": [22.5, 29.1, 26.8]}, "mean_optical_permittivity": {"r²SCAN+rVV10": 5.0, "r²SCAN": 4.96, "PBEsol": 5.45, "LDA": 5.47}, "e33_C_per_m2": {"r²SCAN+rVV10": -1.98, "r²SCAN": -1.77, "PBEsol": -1.89, "LDA": -1.83}, "e31_C_per_m2": {"r²SCAN+rVV10": -3.18, "r²SCAN": -3.33, "PBEsol": -3.04, "LDA": -2.28}, "e32_C_per_m2": {"r²SCAN+rVV10": -2.32, "r²SCAN": -2.18, "PBEsol": -2.24, "LDA": -1.97}, "e15_C_per_m2": {"r²SCAN+rVV10": -0.56, "r²SCAN": -0.61, "PBEsol": -0.57, "LDA": -0.41}, "e24_C_per_m2": {"r²SCAN+rVV10": 0.59, "r²SCAN": 0.61, "PBEsol": 0.62, "LDA": 0.74}, "d33f_pm_per_V": {"r²SCAN+rVV10": -2.04, "r²SCAN": -2.53, "PBEsol": -1.66, "LDA": -0.87}, "C11_C22_C33_GPa": {"r²SCAN+rVV10": [284, 373, 370], "r²SCAN": [258, 374, 374], "PBEsol": [277, 357, 355], "LDA": [348, 387, 376]}, "C23_C13_C12_GPa": {"r²SCAN+rVV10": [108, 65, 95], "r²SCAN": [112, 60, 89], "PBEsol": [106, 68, 95], "LDA": [121, 98, 131]}, "C44_C55_C66_GPa": {"r²SCAN+rVV10": [86, 71, 119], "r²SCAN": [84, 64, 111], "PBEsol": [79, 66, 113], "LDA": [86, 81, 127]}, "gap_eV": {"r²SCAN+rVV10": 3.39, "r²SCAN": 3.42, "PBEsol": 3.0, "LDA": 3.01, "HSE06": 4.67}, "lattice_constants_A": {"r²SCAN+rVV10": [5.275, 5.036, 5.062], "r²SCAN": [5.299, 5.047, 5.078], "PBEsol": [5.265, 5.031, 5.055], "LDA": [5.212, 4.994, 5.012]}, "what_explains_them_in_r²SCAN+rVV10": {"angles_deg": [90.8, 90.6, 90.6], "volume_per_cation_site_A3": 33.62, "density_g_per_cm3": 7.974, "by_element": {"Ti": {"coordination": 5.6, "bond_A": 1.996, "bader_charge_e": 2.36, "mean_born_charge_e": 5.28, "shift_against_O_pm_per_MV_per_cm": 1.49, "shift_against_O_pm_per_percent_of_strain": -2.69}, "Hf": {"coordination": 6.7, "bond_A": 2.133, "bader_charge_e": 2.73, "mean_born_charge_e": 5.27, "shift_against_O_pm_per_MV_per_cm": 0.89, "shift_against_O_pm_per_percent_of_strain": -1.24}, "Zr": {"coordination": 6.7, "bond_A": 2.147, "bader_charge_e": 2.69, "mean_born_charge_e": 5.35, "shift_against_O_pm_per_MV_per_cm": 0.95, "shift_against_O_pm_per_percent_of_strain": -1.25}, "O": {"coordination": 3.3, "bond_A": 2.128, "bader_charge_e": -1.35, "mean_born_charge_e": -2.65}}, "mean_stress_in_the_plane_GPa": 3.0, "anions'_mean_polar_shift_A": 0.267, "effective_polar_frequency_per_cm": 287, "ions'_part_of_the_permittivity_33": {"linear": 23.7, "between fields of ±1 MV/cm": 23.7}, "with_the_ions_clamped": {"e33_C_per_m2": 0.64, "C33_GPa": 433}, "ions'_part_of_e33_C_per_m2": {"linear": -2.62, "between strains of ±0.5%": -2.62}}}, "tetragonal (P4₂/nmc)": {"orientation": "It has its fourfold axis at about 55° to the film's normal.", "mean_static_permittivity": {"r²SCAN+rVV10": 55.0, "r²SCAN": 60.2, "PBEsol": 56.6, "LDA": 46.5}, "static_permittivity_normal_to_the_film": {"r²SCAN+rVV10": 54.0, "r²SCAN": 62.2, "PBEsol": 57.0, "LDA": 39.1}, "static_permittivity's_principal_values": {"r²SCAN+rVV10": [18.8, 58.8, 87.2], "r²SCAN": [18.9, 54.8, 106.8], "PBEsol": [20.4, 63.2, 86.1], "LDA": [20.1, 51.0, 68.6]}, "mean_optical_permittivity": {"r²SCAN+rVV10": 4.98, "r²SCAN": 4.94, "PBEsol": 5.43, "LDA": 5.45}, "gap_eV": {"r²SCAN+rVV10": 3.79, "r²SCAN": 3.79, "PBEsol": 3.35, "LDA": 3.34, "HSE06": 5.1}, "lattice_constants_A": {"r²SCAN+rVV10": [5.215, 5.04, 5.078], "r²SCAN": [5.242, 5.046, 5.098], "PBEsol": [5.198, 5.034, 5.073], "LDA": [5.141, 5.001, 5.027]}, "share_of_Hf_and_Zr_with_eight_bonds_of_those_that_vacancies_allow": {"r²SCAN+rVV10": 0.73, "r²SCAN": 0.43, "PBEsol": 0.7, "LDA": 0.8}, "what_explains_them_in_r²SCAN+rVV10": {"angles_deg": [90.6, 91.2, 91.2], "volume_per_cation_site_A3": 33.35, "density_g_per_cm3": 8.038, "by_element": {"Ti": {"coordination": 4.9, "bond_A": 1.929, "bader_charge_e": 2.35, "mean_born_charge_e": 5.22, "shift_against_O_pm_per_MV_per_cm": 3.36}, "Hf": {"coordination": 6.1, "bond_A": 2.108, "bader_charge_e": 2.73, "mean_born_charge_e": 5.3, "shift_against_O_pm_per_MV_per_cm": 3.8}, "Zr": {"coordination": 6.7, "bond_A": 2.152, "bader_charge_e": 2.7, "mean_born_charge_e": 5.4, "shift_against_O_pm_per_MV_per_cm": 3.72}, "O": {"coordination": 3.1, "bond_A": 2.114, "bader_charge_e": -1.35, "mean_born_charge_e": -2.67}}, "mean_stress_in_the_plane_GPa": -0.5, "anions'_mean_tetragonal_shift_along_a_b_c_A": [0.31, 0.01, 0.03], "effective_polar_frequency_per_cm": 189, "ions'_part_of_the_permittivity_33": {"linear": 81.9, "between fields of ±1 MV/cm": 86.2}}}, "monoclinic (P2₁/c)": {"orientation": "It has its long axis (when stress-free) at about 55° to the film's normal, its twofold axis at about 55° to the film's normal and the normal within its obtuse angle.", "mean_static_permittivity": {"r²SCAN+rVV10": 21.2, "r²SCAN": 21.6, "PBEsol": 22.0, "LDA": 20.8}, "static_permittivity_normal_to_the_film": {"r²SCAN+rVV10": 22.8, "r²SCAN": 23.2, "PBEsol": 23.5, "LDA": 22.1}, "static_permittivity's_principal_values": {"r²SCAN+rVV10": [17.9, 22.3, 23.6], "r²SCAN": [17.7, 23.1, 24.0], "PBEsol": [18.1, 23.4, 24.6], "LDA": [17.6, 21.7, 23.1]}, "mean_optical_permittivity": {"r²SCAN+rVV10": 5.03, "r²SCAN": 5.0, "PBEsol": 5.47, "LDA": 5.48}, "gap_eV": {"r²SCAN+rVV10": 3.65, "r²SCAN": 3.63, "PBEsol": 3.27, "LDA": 3.3, "HSE06": 4.92}, "lattice_constants_A": {"r²SCAN+rVV10": [5.074, 5.279, 4.915], "r²SCAN": [5.098, 5.291, 4.928], "PBEsol": [5.067, 5.278, 4.904], "LDA": [5.015, 5.239, 4.865]}, "what_explains_them_in_r²SCAN+rVV10": {"angles_deg": [89.6, 94.8, 90.1], "volume_per_cation_site_A3": 32.8, "density_g_per_cm3": 8.172, "by_element": {"Ti": {"coordination": 6.1, "bond_A": 2.021, "bader_charge_e": 2.35, "mean_born_charge_e": 5.16, "shift_against_O_pm_per_MV_per_cm": 0.89}, "Hf": {"coordination": 6.7, "bond_A": 2.12, "bader_charge_e": 2.72, "mean_born_charge_e": 5.24, "shift_against_O_pm_per_MV_per_cm": 0.56}, "Zr": {"coordination": 6.7, "bond_A": 2.13, "bader_charge_e": 2.68, "mean_born_charge_e": 5.3, "shift_against_O_pm_per_MV_per_cm": 0.57}, "O": {"coordination": 3.4, "bond_A": 2.114, "bader_charge_e": -1.34, "mean_born_charge_e": -2.63}}, "mean_stress_in_the_plane_GPa": -5.1, "effective_polar_frequency_per_cm": 335, "ions'_part_of_the_permittivity_33": {"linear": 17.3, "between fields of ±1 MV/cm": 17.3}}}}, "changes": {"from": "Hf0.5Zr0.5O2 with Ti on 6.25% of the cation sites, as a (111) film at 0% biaxial strain", "the polar phase's static permittivity normal to the film": {"r²SCAN+rVV10": 0.4, "r²SCAN": 0.5, "PBEsol": 0.4, "LDA": 0.3, "methods_agree_on_the_sign": "yes"}, "the polar phase's e33, in C/m²": {"r²SCAN+rVV10": -0.16, "r²SCAN": 0.1, "PBEsol": -0.19, "LDA": -0.11, "methods_agree_on_the_sign": "no"}, "the polar phase's d33 with its plane clamped, in pm/V": {"r²SCAN+rVV10": -0.03, "r²SCAN": 0.18, "PBEsol": 0.04, "LDA": 0.4, "methods_agree_on_the_sign": "too close to tell"}, "the tetragonal phase's static permittivity normal to the film, with its fourfold axis at about 55° to the film's normal": {"r²SCAN+rVV10": 14.9, "r²SCAN": 26.8, "PBEsol": 15.8, "LDA": 1.8, "methods_agree_on_the_sign": "yes", "note": "In at least one method the other case's tetragonal cell is far from its pure phase."}}, "r²SCAN+rVV10_structure_of_the_polar_phase": {"cell_A": [[10.549, -0.065, -0.075], [-0.042, 10.073, -0.075], [-0.042, -0.065, 10.125]], "fractional_positions": {"Ti": "0.9762 0.9980 0.9967; 0.7740 0.5011 0.7416", "Hf": "0.9835 0.9897 0.5003; 0.0172 0.7606 0.2478; 0.9865 0.4915 0.4997; 0.0127 0.2577 0.7467; 0.7345 0.7587 0.4993; 0.7361 0.2620 0.5057; 0.5139 0.7536 0.7465; 0.5168 0.7559 0.2492; 0.4822 0.4885 0.0023; 0.4842 0.4911 0.5018; 0.5152 0.2597 0.7510; 0.2675 0.9894 0.2511; 0.2333 0.7591 0.0031; 0.2336 0.7584 0.5015; 0.2341 0.2533 0.9981", "Zr": "0.0143 0.7619 0.7532; 0.9819 0.4898 0.9971; 0.0150 0.2555 0.2495; 0.7653 0.9917 0.7512; 0.7674 0.9938 0.2477; 0.7374 0.7553 0.9992; 0.7674 0.4919 0.2529; 0.7324 0.2612 0.9975; 0.4860 0.9887 0.0002; 0.4855 0.9906 0.5017; 0.5168 0.2578 0.2528; 0.2646 0.9921 0.7542; 0.2639 0.4933 0.7512; 0.2650 0.4913 0.2498; 0.2357 0.2561 0.5004", "O": "0.8630 0.8565 0.8727; 0.8841 0.8560 0.6223; 0.8649 0.8549 0.3716; 0.8934 0.8625 0.1187; 0.9303 0.5908 0.8179; 0.8172 0.5898 0.5751; 0.9350 0.5925 0.3245; 0.8186 0.5918 0.0749; 0.8544 0.3642 0.8658; 0.8875 0.3592 0.6228; 0.8662 0.3549 0.3745; 0.8853 0.3531 0.1208; 0.9339 0.0923 0.8300; 0.8203 0.0939 0.5754; 0.9352 0.0896 0.3239; 0.8197 0.0880 0.0652; 0.6131 0.8836 0.8733; 0.6351 0.8929 0.6244; 0.6159 0.8921 0.3748; 0.6385 0.8890 0.1242; 0.6865 0.6437 0.8132; 0.5677 0.6610 0.5676; 0.6837 0.6584 0.3219; 0.5684 0.6566 0.0705; 0.6045 0.3844 0.8840; 0.6418 0.3990 0.6358; 0.6171 0.3936 0.3827; 0.6341 0.3941 0.1293; 0.6799 0.1552 0.8215; 0.5693 0.1628 0.5715; 0.6865 0.1597 0.3244; 0.5710 0.1546 0.0764; 0.3619 0.8542 0.8757; 0.3846 0.8546 0.6266; 0.3652 0.8539 0.3755; 0.3883 0.8555 0.1261; 0.4339 0.5900 0.8228; 0.3186 0.5917 0.5715; 0.4354 0.5889 0.3215; 0.3159 0.5903 0.0714; 0.3585 0.3563 0.8754; 0.3874 0.3575 0.6261; 0.3655 0.3567 0.3759; 0.3849 0.3531 0.1246; 0.4335 0.0917 0.8234; 0.3179 0.0892 0.5715; 0.4348 0.0896 0.3227; 0.3167 0.0884 0.0708; 0.1085 0.8987 0.8850; 0.1334 0.8939 0.6283; 0.1158 0.8940 0.3789; 0.1412 0.8860 0.1321; 0.1804 0.6607 0.8236; 0.0691 0.6587 0.5728; 0.1831 0.6588 0.3226; 0.0677 0.6548 0.0728; 0.1095 0.3904 0.8736; 0.1349 0.3928 0.6240; 0.1147 0.3930 0.3745; 0.1350 0.3841 0.1227; 0.1824 0.1614 0.8168; 0.0673 0.1577 0.5713; 0.1838 0.1580 0.3180; 0.0647 0.1425 0.0657"}}, "notes_on_the_results": {"doubts": ["In r²SCAN+rVV10, r²SCAN and PBEsol the tetragonal cell has distorted with the cell's own period, and only 43 to 73% of the Hf and Zr that could have eight bonds keep them. That can halve its permittivity."]}, "run_times": ["one phase's search with PET-MAD, and its r²SCAN+rVV10 relaxations in our DFT code, 3 runs (96 atoms): 216 to 412 s each on 4 vCPUs (AMD EPYC).", "one phase's search with PET-MAD, and its r²SCAN+rVV10 relaxations in our DFT code, 3 runs (96 atoms): 200 to 458 s each on 8 vCPUs (AMD EPYC).", "one phase's r²SCAN+rVV10 relaxations in our DFT code as a clamped film, with starts and steps from PET-MAD, 3 runs (96 atoms): 314 to 854 s each on 8 vCPUs (Intel Xeon).", "r²SCAN+rVV10 relaxations and responses to fields and strains, for 3 phases, in our DFT code (96 atoms): 3,423 s on 16 vCPUs (AMD EPYC 9R45).", "the phases relaxed again in r²SCAN, in our DFT code, with steps from PET-MAD (96 atoms): 285 s on 8 vCPUs (Intel Xeon).", "r²SCAN relaxations and responses to fields and strains, for 3 phases, in our DFT code (96 atoms): 2,527 s on 16 vCPUs (Intel Xeon).", "the phases relaxed again in PBEsol, in our DFT code, with steps from PET-MAD (96 atoms): 313 s on 8 vCPUs (Intel Xeon).", "PBEsol relaxations and responses to fields and strains, for 3 phases, in our DFT code (96 atoms): 5,921 s on 16 vCPUs (Intel Xeon).", "the phases relaxed again in LDA, in our DFT code, with steps from PET-MAD (96 atoms): 244 s on 8 vCPUs (AMD EPYC 9755).", "LDA relaxations and responses to fields and strains, for 3 phases, in our DFT code (96 atoms): 1,719 s on 16 vCPUs (Intel Xeon 6975P-C).", "HSE06 single points in our DFT code, with a search for lower electronic states (96 atoms): 2,123 s on 16 vCPUs (Intel Xeon)."]}